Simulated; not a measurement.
{"formula": "ScCrC2", "space_group": "P6_3/mmc", "property": "phonon-limited electrical resistivity", "method": {"name": "An attempt at harmonic phonons and their coupling to the electrons by linear response in r²SCAN, without spin–orbit coupling, and then at the Boltzmann equation, whose result our own script scales to the converged plasma energy", "program": "dft", "known_error": "In our tests it gave 0.35 to 1.6 times the measured resistivities of 37 compounds, and typically 0.85 times."}, "notes": ["The remaining notes are on the crystal's structure and ground state.", "r²SCAN puts the magnetic metals Cr, Fe and Co too low in energy beside many of their compounds, so one that has been made can seem unstable, most of all where that element is among its competing phases.", "r²SCAN can give a metal moments that are too large, or that the real one lacks, and can choose the wrong order."], "caution": "Some of these results are doubtful; see the notes after them.", "values": {"resistivity_300K_microohm_cm": null}, "structure": {"cell": {"a": 3.266, "c": 9.005}, "sites": [["Sc", "2a", 0, 0, 0], ["Cr", "2c", "1/3", "2/3", 0.25], ["C", "4f", "1/3", "2/3", 0.6652]], "relaxed_in": "r²SCAN", "starting_structure": "a calculated one from the Materials Project"}, "ground_state": {"method": "r²SCAN", "program": "dft", "energy_above_hull_meV_per_atom": 1, "magnetic_order": "antiferromagnetic"}, "notes_on_the_results": {"notes": ["No value is given. The ground state has moments, which a run in PBEsol didn't keep, and this calculation is of the crystal without them.", "The run's numbers follow all the same. They may be far off.", "The DFT code relaxed the crystal again in r²SCAN, where its volume is 1.6% smaller. Linear response gave its harmonic phonons and their coupling to the electrons, on a mesh that stands for a supercell 13 Å wide. The electrons' smearing of 0.4 eV, with which the phonons were calculated, can hide a weak charge-density wave. For the sums over the Fermi surface, the phonons and their coupling were interpolated onto a much denser mesh.", "By the Boltzmann equation, phonons give a perfect crystal 17.7 μΩ cm at 300 K, as the inverse of its mean conductivity. It is 16.2 in the plane of a and b, and 21.5 along c.", "Carriers, in r²SCAN: a plasma energy of 5.29 eV, 0.42 states per eV per atom at the Fermi level, and a root mean square speed of 0.51 × 10⁶ m/s. The plasma energy is a root mean square over directions. It is 5.68 in the plane of a and b, and 4.42 along c.", "Scattering: λ = 0.47, and λ_tr = 0.52 with each collision counted by how much it turns the current. Half of λ_tr comes from phonons under 28.4 meV. The lifetime, by Drude's formula, is 9.88 fs.", "In μΩ cm, the resistivity is 1207 λ_tr over the square of the plasma energy in eV, times 0.82 for how fully 300 K excites the phonons, and times 0.96 for the rest: the current favours the states that scatter least, and the bands change within kT of the Fermi level. With only the temperature and the phonons' excitation changed, as in Ziman's formula, it rises by 0.440% per K at 300 K, and falls to 1.5 μΩ cm at 77 K, where that formula errs high. Half of the resistivity at 77 K comes from phonons under 19.6 meV.", "The mean free path, weighted by the current, is 5.50 nm. A square wire 8 nm wide along a, the best of three directions at right angles, would have 23.1 μΩ cm, if its walls scatter every electron diffusely. Wires in other directions may differ: in our two tests on cubic metals, they gave up to 7% more in NiAl, and about twice as much in ReO₃.", "By Drude's formula, the resistivity is scaled from the plasma energy on the Fermi surface's mesh to the converged one. The mean free path isn't scaled, and its change with the mesh isn't given. With an eighth of the points on the mesh for the Fermi surface, the resistivity comes out 2% higher, and the wire's differs by 1%. The full mesh's density of states is within 3% of the converged one. The phonons' own mesh wasn't refined."]}, "run_times": {"this_property": ["r²SCAN single point, 2 runs (8 atoms): 5 s (147 k-points) and 12 s (1,350 k-points) on 4 vCPUs (AMD EPYC).", "r²SCAN relaxation (8 atoms, 576 k-points, 6 steps): 14 s on 4 vCPUs (AMD EPYC).", "r²SCAN relaxation (8 atoms, 1,350 k-points, 5 steps): 6 s on 16 vCPUs (AMD EPYC).", "r²SCAN DFPT electron–phonon coupling with its ground state, Boltzmann resistivity and Eliashberg equations (8 atoms, 864 k-points, 32-point q-mesh, 10,976-point fine k- and q-mesh): 44 min on 60 vCPUs (Intel Xeon).", "Together these used 44 vCPU-hours."]}}